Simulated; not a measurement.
{"formula": "V3C", "space_group": "Cmcm", "property": "optical response and colour of a metal", "method": {"name": "r²SCAN", "program": "dft", "known_error": "In our tests on 21 metals, its reflectance near 633 nm missed the measured one by 4 percentage points in the median, but by 19 to 28 in copper, TiN and AuAl₂, and in an earlier test by 38 in VN."}, "notes": ["The spectrum is that of independent particles, without local fields or spin–orbit coupling. The free electrons' damping isn't calculated, but taken as 0.1 eV. The transitions between bands are smeared by 0.1 eV, and their lifetimes, which would smooth peaks and dips, are left out.", "A reflectance is a flat surface's at normal incidence, and the colour is that of its mirror reflection in daylight. They and ε are means over polarisations. The film is free-standing and has that mean ε, and the sunlight is AM1.5G. The sphere is far smaller than the wavelength, and a value for a range is a mean over photon energy. The dip is the lowest clear local minimum from 390 to 750 nm, and its place is only rough.", "The lowest plasmon is taken as the first energy at which ε₁ rises through zero with an ε₂ under 2, or under 5 if that zero is sharp. The strongest peak of energy loss can lie far higher. Over 8 eV ε₁ often grazes zero, so the plasmon can be many eV wide, and another zero could have counted. Its energy hasn't been tested against measurement."], "structure": {"cell": {"a": 2.979, "b": 8.471, "c": 6.797}, "sites": [["V", "4c", 0, 0.0465, 0.25], ["V", "8f", 0, 0.3498, 0.0568], ["C", "4c", 0, 0.7574, 0.25]], "relaxed_in": "r²SCAN", "starting_structure": "a calculated one from the Alexandria database"}, "values": {"unscreened_plasma_energy_of_free_electrons_eV": 3.97, "least_unscreened_plasma_energy_over_polarisations_eV": 3.82, "polarisation_of_plasmon_and_onset": "none, as they are those of the mean ε", "lowest_plasmon_eV": 14.01, "interband_onset_eV": null, "reflectance_percent": {"450 nm": 55, "550 nm": 55, "633 nm": 55, "650 nm": 56}, "permittivity_at_633_nm": {"ε1": 5.9, "ε2": 27}, "dip_in_reflectance": {"wavelength_nm": 400, "reflectance_percent": 52}, "interband_ε2": {"0.5 eV": 46, "0.75 eV": 44, "1 eV": 43, "1.25 eV": 37, "1.5 eV": 32, "2 eV": 26, "3 eV": 21, "5 eV": 11}, "colour_CIELAB": {"L*": 79, "a*": 0, "b*": 0, "C*": 0}, "sunlight_absorbed_by_an_opaque_piece_percent": 42, "daylight_through_a_10_nm_film_percent": 16, "width_of_hyperbolic_range_eV": 0.0, "absorption_of_a_small_sphere_in_water_um2_per_um3": {"400 to 700 nm": 9.9, "700 to 1350 nm": 3.8}, "mean_interband_ε2_from_800_to_2500_nm": 40}, "ground_state": {"method": "r²SCAN", "program": "dft", "energy_above_hull_meV_per_atom": 29, "magnetic_order": "none"}, "notes_on_the_results": {"notes": ["The free electrons' plasma energy is 3.97 eV (4.0 along a, 4.1 along b and 3.8 along c). The mean ε₁ first rises through zero at 0.60 eV, but with an ε₂ of 51 that is too damped to count as a plasmon. The lowest zero that is sharp, or has little loss, is the plasmon at 14.01 eV.", "The mean ε₂ of the transitions between bands is already over 1 at 0.3 eV, the lowest energy that is looked at, so no onset is given. A clear window, in which it stays under 1 just above the plasmon, is looked for only where the plasmon lies under 5 eV.", "At 633 nm, depending on the polarisation, it reflects 56% along a, 58% along b and 52% along c, a contrast of 6 points.", "The absorption of a small sphere of it in water has no strong, clear peak between 0.5 and 5 eV, but rises to 46 μm² per μm³ by 5 eV. The sphere's plasmon needs ε₁ near −3.5 and a small ε₂.", "From 3.44 eV to 3.91 eV, ε₁ is negative for one polarisation and positive for another, and that is the widest of several such stretches. But to count as hyperbolic it has to be larger in size than ε₂ in both, and no such range is 0.05 eV wide. Within that stretch it comes nearest at 3.73 eV, where ε is 1.8 + 19i along a, −1.5 + 19i along b and −1.9 + 20i along c."]}, "run_times": {"this_property": ["r²SCAN single point with independent-particle optics (8 atoms, 750 k-points, 60 empty bands): 12 min on 4 vCPUs (AMD EPYC)."]}}